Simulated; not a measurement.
{"formula": "SrNi2F8", "space_group": "C2", "property": "lattice thermal conductivity", "of": {"temperature_K": 600}, "method": {"name": "the phonons' Boltzmann equation with three-phonon, four-phonon and isotope scattering but none by spins, and wave-like tunnelling between branches, on forces from r²SCAN+U", "program": "The DFT code, phono3py 4.13 and FourPhonon 1.3, with our own scripts for the force constants", "known_error": "In our test of r²SCAN near 300 K on 7 crystals with such strongly damped phonons, it was typically a factor of 1.4 from the measured value, and mostly too low. None of those was a metal or a magnet, or held hydrogen."}, "notes": ["The crystal is taken as perfectly ordered, and any mixing of its elements on one kind of site, as in a solid solution, would usually lower the conductivity, and greatly if their masses differ widely.", "The conductivity is a mean over directions, for the perfect lattice as it is at 0 K, whether or not that survives to this temperature.", "The force constants were fitted to the forces in 142 randomly displaced supercells, with Born charges found by perturbation theory with PBEsol+U, on the crystal as relaxed in that, with a U of 6.2 eV on Ni.", "The forces are those of the ferromagnetic state that was calculated, at 0 K. Heat that the spins carry is left out, and so is their scattering of phonons. That scattering would lower the lattice's part, above all where the spins are disordered. In our test at 300 K, MnF₂, MnO and MnTe, and NiO and Fe₂O₃ with a U, came out at 0.7 to 1.4 times their measured conductivities, but Cr₂O₃ at 3.4 times.", "The strongest bonds set the cubic forces' share, which says little of a loosely held atom.", "The carriers' medians are weighted by the heat that each mode carries, and that of the free path needn't be the product of the other two. These medians follow whichever modes still carry the heat, so more scattering can raise them.", "Branches are counted from the lowest at each wavevector.", "The phonons' mesh has 990 wavevectors, and a listed mode's share of the heat is that of all its equivalent wavevectors together. The modes nearest Γ also stand for the longer waves that the mesh misses, so their shares, and those of the lowest frequencies, depend on the mesh. The four-phonon rates are sampled at random, so the lifetime and share of a mode that is scattered mostly that way can be far off.", "Tunnelling between branches is in the conductivity, and is left out of the shares of the heat and of the medians.", "An element's sites are numbered in the order in which the structure lists them.", "The heat capacity and the diffusivity too are the vibrations' alone.", "Wavevectors q are in the reciprocal axes of the conventional cell.", "The remaining notes are on the crystal's structure and ground state.", "In our tests on five chlorides and bromides, the gap in r²SCAN with a U was up to 1.5 eV too narrow. We have tested no fluoride, whose gap may be several eV too narrow.", "r²SCAN+U can choose the wrong magnetic order, or give one to a crystal that really has none."], "caution": "Some of these results are doubtful; see the notes after them.", "structure": {"cell": {"a": 11.849, "b": 4.778, "c": 5.237, "beta": 108.34}, "sites": [["Sr", "2a", 0, 0, 0], ["Ni", "4c", 0.2487, 0.0793, 0.7465], ["F", "4c", 0.1036, 0.4534, 0.1966], ["F", "4c", 0.1036, 0.2079, 0.699], ["F", "4c", 0.1931, 0.7608, 0.9262], ["F", "4c", 0.1936, 0.9133, 0.4111]], "relaxed_in": "r²SCAN+U (U = 2.4 eV on Ni)", "starting_structure": "a calculated one from the Open Quantum Materials Database"}, "values": {"conductivity_W_per_m_K": 1.3, "conductivity_by_axis_W_per_m_K": {"a": 1.0, "b": 1.3, "c": 1.6}, "principal_conductivities_W_per_m_K": [0.97, 1.3, 1.6], "isotopically_pure_conductivity_W_per_m_K": 1.3, "conductivity_in_100_nm_grains_W_per_m_K": 1.2, "conductivity_by_axis_within_one_100_nm_grain_W_per_m_K": {"a": 0.97, "b": 1.2, "c": 1.5}, "frequency_below_which_heat_is_carried_in_100_nm_grains_cm-1": {"50%": 61, "90%": 375}, "percent_of_heat_by_the_lowest_three_branches_in_100_nm_grains": 68, "lattice_thermal_diffusivity_mm2_per_s": 0.42, "isochoric_heat_capacity_MJ_per_m3_K": 3.07, "heat_carriers": {"median_free_path_nm": 4.0, "median_speed_km_per_s": 2.4, "median_lifetime_ps": 1.5, "percent_of_heat_capacity_that_carries_half_the_heat": 1.1}, "frequency_below_which_heat_is_carried_cm-1": {"50%": 57, "90%": 363}, "percent_of_heat_by_frequency_cm-1": {"0 to 50": 44, "50 to 100": 29, "100 to 150": 7, "150 to 200": 4, "200 to 250": 2, "250 to 300": 1, "300 to 350": 3, "350 to 400": 3, "400 to 450": 2, "450 to 500": 1, "over 500": 4}, "percent_of_heat_by_branch": {"1": 22, "2": 27, "3": 22, "4": 3, "5": 2, "6": 2, "7 to 33": 23}, "modes_that_carry_the_most_heat": [{"branch": 2, "at": "q = (1/5, 1/11, 0)", "equivalent_wavevectors": 4, "frequency_cm-1": 26, "speed_km_per_s": 3.3, "lifetime_ps": 8.4, "percent_of_heat": 2.0}, {"branch": 3, "at": "q = (1/5, 0, 0)", "equivalent_wavevectors": 2, "frequency_cm-1": 29, "speed_km_per_s": 4.9, "lifetime_ps": 7.3, "percent_of_heat": 2.0}, {"branch": 2, "at": "q = (0, 1/11, 0)", "equivalent_wavevectors": 2, "frequency_cm-1": 21, "speed_km_per_s": 3.2, "lifetime_ps": 14, "percent_of_heat": 1.9}, {"branch": 3, "at": "q = (1/5, 0, −1/9)", "equivalent_wavevectors": 2, "frequency_cm-1": 38, "speed_km_per_s": 4.7, "lifetime_ps": 5.3, "percent_of_heat": 1.6}, {"branch": 3, "at": "q = (0, 1/11, 0)", "equivalent_wavevectors": 2, "frequency_cm-1": 26, "speed_km_per_s": 4.1, "lifetime_ps": 7.4, "percent_of_heat": 1.6}, {"branch": 3, "at": "q = (1/5, 1/11, −1/9)", "equivalent_wavevectors": 4, "frequency_cm-1": 49, "speed_km_per_s": 4.5, "lifetime_ps": 3.2, "percent_of_heat": 1.5}, {"branch": 2, "at": "q = (1/5, 0, −1/9)", "equivalent_wavevectors": 2, "frequency_cm-1": 24, "speed_km_per_s": 3.1, "lifetime_ps": 11, "percent_of_heat": 1.4}, {"branch": 1, "at": "q = (0, 1/11, 1/9)", "equivalent_wavevectors": 4, "frequency_cm-1": 21, "speed_km_per_s": 2.4, "lifetime_ps": 11, "percent_of_heat": 1.4}], "heat_capacity_weighted_anharmonic_linewidth_percent_of_frequency": 7.5, "cubic_forces_at_classical_thermal_displacements_percent_of_harmonic": 25, "four_phonon_percent_of_heat_carrying_phonons_scattering": 19, "tunnelling_percent_of_conductivity": 36}, "ground_state": {"method": "r²SCAN+U", "program": "dft", "energy_above_hull_meV_per_atom": 38, "magnetic_order": "ferromagnetic", "kind_of_order_is_decided_in_this_method": false}, "notes_on_the_results": {"notes": ["The direction of the lowest principal value lies 1° from the normal to b and c.", "The conductivity would be 17% higher without four-phonon scattering, and unchanged in the relaxation-time approximation.", "Our own correction for the longest sound waves, which phono3py's mesh samples poorly, gives 7% of the conductivity.", "The grains' walls are taken to scatter every phonon. The conductivity in grains includes 0.46 W/(m K) of tunnelling, which was calculated again with the walls' scattering added to the modes' widths. The values by axis within one grain include tunnelling.", "Tunnelling isn't calculated again for the mean values without four-phonon scattering and with one isotope of each element, but is held at 0.46 W/(m K).", "By the fitted force constants, the lowest optical mode at Γ is 93 cm⁻¹, with 85% of its kinetic energy on F (37% on F4 and 20% on F1) and 13% on Sr; and the lowest mode of the waves that double the cell, at the zone-boundary point q = (1, 0, 0), is 44 cm⁻¹, moving the atoms mostly along b, with 58% of its kinetic energy on F (21% on F1 and 19% on F4) and 41% on Ni. A mode can be low because its atoms are heavy, so these shares needn't show which atom is held most loosely.", "At 600 K its phonons are strongly damped. Heat then also shifts their frequencies, which is left out, and can change the value by a third or more.", "A separate calculation of its harmonic spectrum, by frozen waves, found no imaginary mode at its own wavevectors.", "The remaining notes are on the crystal's structure and ground state.", "The magnetic order is undecided, since the lowest states are too close to rank with confidence.", "The gap depends on the order: in r²SCAN+U and on the same k-points, another state, with opposed spins and no net moment, has a gap that is 0.15 eV wider."]}, "run_times": {"this_property": ["Drawing of randomly displaced supercells: 3 s on 4 vCPUs (AMD EPYC).", "r²SCAN+U single point, 146 runs (spin-polarised): from 12 s (33 atoms, 18 k-points) to 2.2 min (55 atoms, 24 k-points) on 16 vCPUs, summing to 70 min.", "PBEsol+U single point, 5 runs (11 atoms, spin-polarised): from 14 s (36 k-points, light settings) to 75 s (288 k-points) on 4 vCPUs (Intel Xeon), summing to 2.5 min.", "PBEsol+U search for the lowest filling of the orbitals, 2 runs (11 atoms, 16 k-points, spin-polarised, light settings): 12 to 34 s each on 4 vCPUs (Intel Xeon).", "PBEsol+U relaxation (11 atoms, 64 k-points, spin-polarised, 7 steps): 34 s on 4 vCPUs (Intel Xeon).", "PBEsol+U single point with band energies, 2 runs (11 atoms, 288 k-points, spin-polarised): 14 s (bands at 22 k-points) and 32 s (bands at 112 k-points) on 16 vCPUs (Intel Xeon).", "PBEsol+U DFPT permittivity and Born charges with their ground state (11 atoms, 200 k-points, further k-points of its own for the field's response, spin-polarised): 2.1 min on 16 vCPUs (Intel Xeon).", "phono3py and FourPhonon, phonon Boltzmann transport with three-phonon scattering and randomly sampled four-phonon processes, after a fit of force constants to given forces (11 atoms, 990 three-phonon q-points): 8.2 min on 16 vCPUs (AMD EPYC).", "Together these used 22 vCPU-hours."]}}